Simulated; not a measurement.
{"material": "amorphous Ba₀.₆Ti₀.₄O₁.₂N₀.₁₃ on GaN", "family": "amorphous insulators on GaN and silicon carbide", "design": {"channel": "GaN", "host": "Ba", "guest": "Ti", "share": 0.4, "nitrogen": 0.1}, "what": "one periodic stack of amorphous Ba₀.₆Ti₀.₄O₁.₂N₀.₁₃ and GaN(0001), with two interfaces", "formula": "Ba26Ga120Ti17H18N126O60", "method": "Quenched from the melt with the learned potential PET-MAD, and partly relaxed in r²SCAN with the channel's inner planes held. The barriers use this stack's line-up, HSE06 edges for the channel, and dielectric-dependent PBE0 edges for the vibrating glass. The channel is two mirrored halves, whose backs are capped with hydrogen and face each other across a gap.", "check_against_measurements": {"summary": "Barriers for holes were compared with 18 photoemission values from three groups, mostly of simple oxides on GaN. A change of insulator within one group's values was 0.63 eV off, against 1.03 eV for predicting no change, but among the metal oxides alone it was hardly better than predicting no change. Barriers for electrons failed the same check (1.6 eV off, no better than no change), and oxynitrides, the interface's own dipole and the other properties are unchecked.", "properties": {"barrier for holes": {"bar": "missed, with an error in a change of 0.63 eV, where 0.5 was allowed and predicting no change gives 1.03", "least_change_taken_as_resolved": "0.65 eV"}}, "failed": {"barrier for electrons": "an error in a change of 1.63 eV, against a bar of 0.50 and 1.60 for predicting no change"}}, "known_limit": "Against 12 measured cases on GaN and SiC, ten of this method's conduction edges were within about 0.8 eV, as often high as low. MgO's was about 3 eV too low, and that of an oxide of Al and Ti 1.5 eV too high. So a change in the barrier for electrons between insulators was no better than predicting none.", "caveats": ["By our own rule, a cell is partly crystallised if its cations' strongest Bragg peak is over half a perfect crystal's. Glassy ones have 0.15 to 0.4 of it, and some lie between.", "The hybrid's gaps of these glasses can miss those of real films by about 2 eV either way. Silica's is 9.9 eV against a measured 8.9 (Afanas'ev and Stesmans, 2000), and MgO's barriers on GaN are 2.3 eV for holes and 0.1 for electrons, against a measured 1.2 and 2.8 (Supardan and colleagues, 2019)."], "quench_ps": 13.8, "partly_crystallised": false, "strongest_bragg_peak_of_the_cations": 0.21, "barriers_ev": {"electrons": 2.065, "holes": -0.329}, "r2scan_gap_at_one_k_point_ev": 1.12, "largest_force_left_ev_angstrom": 0.1, "structure_from_learned_potential": {"lattice_angstrom": [[9.567, 5.524, 0.0], [-9.567, 5.524, 0.0], [0.0, 0.0, 50.513]], "sites_fractional": [["Ga", 0.9986, 0.4981, 0.545], ["Ga", 0.1576, 0.8327, 0.5576], ["Ga", 0.9999, 0.0095, 0.5566], ["Ga", 0.1648, 0.3321, 0.5536], ["Ga", 0.3295, 0.6648, 0.5554], ["Ga", 0.3299, 0.1661, 0.5567], ["Ga", 0.4975, 0.4999, 0.5534], ["Ga", 0.665, 0.8324, 0.5549], ["Ga", 0.4951, 0.9967, 0.5566], ["Ga", 0.6636, 0.3292, 0.5556], ["Ga", 0.8318, 0.6679, 0.5536], ["Ga", 0.8283, 0.1668, 0.5551], ["N", 0.1651, 0.6684, 0.5424], ["N", 0.3286, 0.9981, 0.5444], ["N", 0.1674, 0.1677, 0.5419], ["N", 0.3312, 0.5007, 0.5422], ["N", 0.4964, 0.8319, 0.5428], ["N", 0.4985, 0.3316, 0.5428], ["N", 0.6638, 0.6658, 0.5419], ["N", 0.8293, 0.0011, 0.5428], ["N", 0.6604, 0.1635, 0.5431], ["N", 0.8301, 0.4977, 0.5419], ["N", 0.9951, 0.8384, 0.5431], ["N", 0.9983, 0.3305, 0.5411], ["Ga", 0.17, 0.6706, 0.5031], ["Ga", 0.3331, 0.0002, 0.505], ["Ga", 0.167, 0.1658, 0.5038], ["Ga", 0.3333, 0.5005, 0.5036], ["Ga", 0.5002, 0.8338, 0.5042], ["Ga", 0.499, 0.3322, 0.5041], ["Ga", 0.666, 0.667, 0.5035], ["Ga", 0.8332, 0.9997, 0.5042], ["Ga", 0.6654, 0.1657, 0.5042], ["Ga", 0.8299, 0.4995, 0.5026], ["Ga", 0.0002, 0.8351, 0.5044], ["Ga", 0.9999, 0.33, 0.5023], ["N", 0.0, 0.5, 0.4914], ["N", 0.1667, 0.8333, 0.4914], ["N", 0.0, 0.0, 0.4914], ["N", 0.1667, 0.3333, 0.4914], ["N", 0.3333, 0.6667, 0.4914], ["N", 0.3333, 0.1667, 0.4914], ["N", 0.5, 0.5, 0.4914], ["N", 0.6667, 0.8333, 0.4914], ["N", 0.5, 0.0, 0.4914], ["N", 0.6667, 0.3333, 0.4914], ["N", 0.8333, 0.6667, 0.4914], ["N", 0.8333, 0.1667, 0.4914], ["Ga", 0.0, 0.5, 0.4526], ["Ga", 0.1667, 0.8333, 0.4526], ["Ga", 0.0, 0.0, 0.4526], ["Ga", 0.1667, 0.3333, 0.4526], ["Ga", 0.3333, 0.6667, 0.4526], ["Ga", 0.3333, 0.1667, 0.4526], ["Ga", 0.5, 0.5, 0.4526], ["Ga", 0.6667, 0.8333, 0.4526], ["Ga", 0.5, 0.0, 0.4526], ["Ga", 0.6667, 0.3333, 0.4526], ["Ga", 0.8333, 0.6667, 0.4526], ["Ga", 0.8333, 0.1667, 0.4526], ["N", 0.1667, 0.6667, 0.44], ["N", 0.3333, 1.0, 0.44], ["N", 0.1667, 0.1667, 0.44], ["N", 0.3333, 0.5, 0.44], ["N", 0.5, 0.8333, 0.44], ["N", 0.5, 0.3333, 0.44], ["N", 0.6667, 0.6667, 0.44], ["N", 0.8333, 1.0, 0.44], ["N", 0.6667, 0.1667, 0.44], ["N", 0.8333, 0.5, 0.44], ["N", 0.0, 0.8333, 0.44], ["N", 1.0, 0.3333, 0.44], ["Ga", 0.1667, 0.6667, 0.4012], ["Ga", 0.3333, 1.0, 0.4012], ["Ga", 0.1667, 0.1667, 0.4012], ["Ga", 0.3333, 0.5, 0.4012], ["Ga", 0.5, 0.8333, 0.4012], ["Ga", 0.5, 0.3333, 0.4012], ["Ga", 0.6667, 0.6667, 0.4012], ["Ga", 0.8333, 1.0, 0.4012], ["Ga", 0.6667, 0.1667, 0.4012], ["Ga", 0.8333, 0.5, 0.4012], ["Ga", 0.0, 0.8333, 0.4012], ["Ga", 1.0, 0.3333, 0.4012], ["N", 0.0, 0.5, 0.3885], ["N", 0.1667, 0.8333, 0.3885], ["N", 0.0, 0.0, 0.3885], ["N", 0.1667, 0.3333, 0.3885], ["N", 0.3333, 0.6667, 0.3885], ["N", 0.3333, 0.1667, 0.3885], ["N", 0.5, 0.5, 0.3885], ["N", 0.6667, 0.8333, 0.3885], ["N", 0.5, 0.0, 0.3885], ["N", 0.6667, 0.3333, 0.3885], ["N", 0.8333, 0.6667, 0.3885], ["N", 0.8333, 0.1667, 0.3885], ["Ga", 0.0, 0.5, 0.3498], ["Ga", 0.1667, 0.8333, 0.3498], ["Ga", 0.0, 0.0, 0.3498], ["Ga", 0.1667, 0.3333, 0.3498], ["Ga", 0.3333, 0.6667, 0.3498], ["Ga", 0.3333, 0.1667, 0.3498], ["Ga", 0.5, 0.5, 0.3498], ["Ga", 0.6667, 0.8333, 0.3498], ["Ga", 0.5, 0.0, 0.3498], ["Ga", 0.6667, 0.3333, 0.3498], ["Ga", 0.8333, 0.6667, 0.3498], ["Ga", 0.8333, 0.1667, 0.3498], ["N", 0.1667, 0.6667, 0.3371], ["N", 0.3333, 1.0, 0.3371], ["N", 0.1667, 0.1667, 0.3371], ["N", 0.3333, 0.5, 0.3371], ["N", 0.5, 0.8333, 0.3371], ["N", 0.5, 0.3333, 0.3371], ["N", 0.6667, 0.6667, 0.3371], ["N", 0.8333, 1.0, 0.3371], ["N", 0.6667, 0.1667, 0.3371], ["N", 0.8333, 0.5, 0.3371], ["N", 0.0, 0.8333, 0.3371], ["N", 1.0, 0.3333, 0.3371], ["H", 0.3333, 1.0, 0.3169], ["H", 0.1667, 0.1667, 0.3169], ["H", 0.3333, 0.5, 0.3169], ["H", 0.5, 0.8333, 0.3169], ["H", 0.6667, 0.6667, 0.3169], ["H", 0.6667, 0.1667, 0.3169], ["H", 0.8333, 0.5, 0.3169], ["H", 0.0, 0.8333, 0.3169], ["H", 1.0, 0.3333, 0.3169], ["Ga", 0.0138, 0.5096, 0.0013], ["Ga", 0.1735, 0.8362, 0.9996], ["Ga", 0.0003, 0.0024, 0.001], ["Ga", 0.1692, 0.3386, 0.9985], ["Ga", 0.341, 0.6697, 1.0], ["Ga", 0.3245, 0.1643, 0.9989], ["Ga", 0.505, 0.5009, 0.9996], ["Ga", 0.6711, 0.8353, 0.0002], ["Ga", 0.5051, 0.0037, 0.002], ["Ga", 0.6717, 0.3382, 0.9993], ["Ga", 0.8417, 0.667, 0.0007], ["Ga", 0.8355, 0.1682, 0.0017], ["N", 0.1785, 0.6751, 0.0139], ["N", 0.3364, 0.0045, 0.0122], ["N", 0.1649, 0.171, 0.013], ["N", 0.3387, 0.502, 0.0119], ["N", 0.5047, 0.8352, 0.0131], ["N", 0.4981, 0.3312, 0.0113], ["N", 0.6717, 0.6671, 0.0118], ["N", 0.834, 0.0004, 0.0137], ["N", 0.6703, 0.1722, 0.013], ["N", 0.8409, 0.5011, 0.0131], ["N", 0.006, 0.8368, 0.0121], ["N", 0.004, 0.3367, 0.0126], ["Ga", 0.1686, 0.6682, 0.0519], ["Ga", 0.3333, 0.0007, 0.0512], ["Ga", 0.1667, 0.1677, 0.0514], ["Ga", 0.3338, 0.5, 0.0511], ["Ga", 0.5004, 0.8331, 0.0516], ["Ga", 0.4994, 0.3326, 0.0508], ["Ga", 0.6672, 0.6667, 0.0512], ["Ga", 0.8333, 0.9998, 0.0519], ["Ga", 0.6674, 0.168, 0.0517], ["Ga", 0.8342, 0.4996, 0.0516], ["Ga", 0.0011, 0.8339, 0.0513], ["Ga", 0.0012, 0.3339, 0.0514], ["N", 0.0, 0.5, 0.0641], ["N", 0.1667, 0.8333, 0.0641], ["N", 0.0, 0.0, 0.0641], ["N", 0.1667, 0.3333, 0.0641], ["N", 0.3333, 0.6667, 0.0641], ["N", 0.3333, 0.1667, 0.0641], ["N", 0.5, 0.5, 0.0641], ["N", 0.6667, 0.8333, 0.0641], ["N", 0.5, 0.0, 0.0641], ["N", 0.6667, 0.3333, 0.0641], ["N", 0.8333, 0.6667, 0.0641], ["N", 0.8333, 0.1667, 0.0641], ["Ga", 0.0, 0.5, 0.1028], ["Ga", 0.1667, 0.8333, 0.1028], ["Ga", 0.0, 0.0, 0.1028], ["Ga", 0.1667, 0.3333, 0.1028], ["Ga", 0.3333, 0.6667, 0.1028], ["Ga", 0.3333, 0.1667, 0.1028], ["Ga", 0.5, 0.5, 0.1028], ["Ga", 0.6667, 0.8333, 0.1028], ["Ga", 0.5, 0.0, 0.1028], ["Ga", 0.6667, 0.3333, 0.1028], ["Ga", 0.8333, 0.6667, 0.1028], ["Ga", 0.8333, 0.1667, 0.1028], ["N", 0.1667, 0.6667, 0.1155], ["N", 0.3333, 1.0, 0.1155], ["N", 0.1667, 0.1667, 0.1155], ["N", 0.3333, 0.5, 0.1155], ["N", 0.5, 0.8333, 0.1155], ["N", 0.5, 0.3333, 0.1155], ["N", 0.6667, 0.6667, 0.1155], ["N", 0.8333, 1.0, 0.1155], ["N", 0.6667, 0.1667, 0.1155], ["N", 0.8333, 0.5, 0.1155], ["N", 0.0, 0.8333, 0.1155], ["N", 1.0, 0.3333, 0.1155], ["Ga", 0.1667, 0.6667, 0.1542], ["Ga", 0.3333, 1.0, 0.1542], ["Ga", 0.1667, 0.1667, 0.1542], ["Ga", 0.3333, 0.5, 0.1542], ["Ga", 0.5, 0.8333, 0.1542], ["Ga", 0.5, 0.3333, 0.1542], ["Ga", 0.6667, 0.6667, 0.1542], ["Ga", 0.8333, 1.0, 0.1542], ["Ga", 0.6667, 0.1667, 0.1542], ["Ga", 0.8333, 0.5, 0.1542], ["Ga", 0.0, 0.8333, 0.1542], ["Ga", 1.0, 0.3333, 0.1542], ["N", 0.0, 0.5, 0.1669], ["N", 0.1667, 0.8333, 0.1669], ["N", 0.0, 0.0, 0.1669], ["N", 0.1667, 0.3333, 0.1669], ["N", 0.3333, 0.6667, 0.1669], ["N", 0.3333, 0.1667, 0.1669], ["N", 0.5, 0.5, 0.1669], ["N", 0.6667, 0.8333, 0.1669], ["N", 0.5, 0.0, 0.1669], ["N", 0.6667, 0.3333, 0.1669], ["N", 0.8333, 0.6667, 0.1669], ["N", 0.8333, 0.1667, 0.1669], ["Ga", 0.0, 0.5, 0.2057], ["Ga", 0.1667, 0.8333, 0.2057], ["Ga", 0.0, 0.0, 0.2057], ["Ga", 0.1667, 0.3333, 0.2057], ["Ga", 0.3333, 0.6667, 0.2057], ["Ga", 0.3333, 0.1667, 0.2057], ["Ga", 0.5, 0.5, 0.2057], ["Ga", 0.6667, 0.8333, 0.2057], ["Ga", 0.5, 0.0, 0.2057], ["Ga", 0.6667, 0.3333, 0.2057], ["Ga", 0.8333, 0.6667, 0.2057], ["Ga", 0.8333, 0.1667, 0.2057], ["N", 0.1667, 0.6667, 0.2183], ["N", 0.3333, 1.0, 0.2183], ["N", 0.1667, 0.1667, 0.2183], ["N", 0.3333, 0.5, 0.2183], ["N", 0.5, 0.8333, 0.2183], ["N", 0.5, 0.3333, 0.2183], ["N", 0.6667, 0.6667, 0.2183], ["N", 0.8333, 1.0, 0.2183], ["N", 0.6667, 0.1667, 0.2183], ["N", 0.8333, 0.5, 0.2183], ["N", 0.0, 0.8333, 0.2183], ["N", 1.0, 0.3333, 0.2183], ["H", 0.3333, 1.0, 0.2385], ["H", 0.1667, 0.1667, 0.2385], ["H", 0.3333, 0.5, 0.2385], ["H", 0.5, 0.8333, 0.2385], ["H", 0.6667, 0.6667, 0.2385], ["H", 0.6667, 0.1667, 0.2385], ["H", 0.8333, 0.5, 0.2385], ["H", 0.0, 0.8333, 0.2385], ["H", 1.0, 0.3333, 0.2385], ["Ba", 0.272, 0.9253, 0.6302], ["O", 0.2666, 0.6615, 0.7445], ["O", 0.5188, 0.0018, 0.9654], ["O", 0.6919, 0.824, 0.7324], ["N", 0.7547, 0.0741, 0.8191], ["N", 0.9821, 0.1217, 0.9203], ["O", 0.9233, 0.1118, 0.7267], ["Ba", 0.3188, 0.3751, 0.8015], ["Ti", 0.9671, 0.1935, 0.6112], ["Ba", 0.6045, 0.5636, 0.7446], ["Ba", 0.1679, 0.4347, 0.8766], ["N", 0.4909, 0.2935, 0.7854], ["Ti", 0.6537, 0.4855, 0.6054], ["O", 0.8815, 0.3628, 0.8823], ["O", 0.485, 0.8184, 0.64], ["N", 0.2589, 0.6887, 0.8413], ["O", 0.1177, 0.8009, 0.5919], ["Ti", 0.3742, 0.1093, 0.7913], ["O", 0.9259, 0.9689, 0.7713], ["Ba", 0.4755, 0.1725, 0.9351], ["Ti", 0.4273, 0.6992, 0.8361], ["O", 0.4801, 0.0386, 0.8083], ["O", 0.6932, 0.5122, 0.6388], ["O", 0.3241, 0.1838, 0.5934], ["Ba", 0.6814, 0.8611, 0.6819], ["O", 0.1259, 0.4344, 0.7038], ["O", 0.3756, 0.839, 0.9244], ["Ba", 0.4421, 0.9103, 0.7277], ["O", 0.1678, 0.3399, 0.5903], ["N", 0.1846, 0.3536, 0.9602], ["Ti", 0.3563, 0.4701, 0.9407], ["O", 0.3676, 0.6778, 0.9622], ["O", 0.8018, 0.6312, 0.5894], ["O", 0.8371, 0.1619, 0.965], ["O", 0.423, 0.5914, 0.7033], ["O", 0.9082, 0.8731, 0.6709], ["O", 0.6798, 0.4235, 0.9151], ["Ti", 0.8357, 0.0275, 0.9445], ["Ti", 0.8055, 0.9844, 0.7494], ["Ba", 0.9564, 0.0053, 0.8195], ["O", 0.6759, 0.36, 0.9632], ["O", 0.0765, 0.5443, 0.9665], ["Ti", 0.3164, 0.3354, 0.6063], ["O", 0.4911, 0.7779, 0.8017], ["Ba", 0.2447, 0.7574, 0.7887], ["O", 0.8541, 0.0614, 0.634], ["O", 0.7164, 0.1063, 0.6849], ["O", 0.6498, 0.815, 0.5915], ["O", 0.0998, 0.6322, 0.9161], ["Ba", 0.8071, 0.0995, 0.8739], ["Ba", 0.5141, 0.4149, 0.6785], ["O", 0.3202, 0.3662, 0.6397], ["Ti", 0.1446, 0.1877, 0.9443], ["Ba", 0.0316, 0.6663, 0.8686], ["O", 0.244, 0.1701, 0.6951], ["Ba", 0.2461, 0.5622, 0.6597], ["O", 0.6732, 0.0361, 0.7628], ["Ti", 0.6104, 0.9806, 0.7986], ["O", 0.3031, 0.2998, 0.9211], ["O", 0.3308, 0.6703, 0.5921], ["Ba", 0.2611, 0.1584, 0.8676], ["O", 0.0268, 0.3397, 0.6346], ["O", 0.852, 0.6484, 0.9643], ["Ba", 0.4086, 0.9214, 0.8768], ["O", 0.4903, 0.1623, 0.7136], ["Ti", 0.7153, 0.3718, 0.8816], ["O", 0.6745, 0.852, 0.9635], ["Ti", 0.4955, 0.8147, 0.6053], ["O", 0.2309, 0.1113, 0.8107], ["O", 0.4892, 0.4812, 0.5913], ["O", 0.4426, 0.156, 0.657], ["Ti", 0.2082, 0.6934, 0.9453], ["O", 0.2682, 0.9055, 0.6902], ["Ba", 0.9828, 0.7159, 0.6897], ["O", 0.8489, 0.2198, 0.59], ["O", 0.1545, 0.9167, 0.8809], ["O", 0.0012, 0.0576, 0.5913], ["O", 0.9844, 0.0108, 0.9643], ["O", 0.0932, 0.6738, 0.6481], ["Ba", 0.8777, 0.8464, 0.622], ["O", 0.4011, 0.5224, 0.8434], ["Ba", 0.7553, 0.2725, 0.7202], ["Ti", 0.3553, 0.0937, 0.689], ["O", 0.5219, 0.5084, 0.9604], ["O", 0.5597, 0.8143, 0.8599], ["O", 0.2975, 0.4072, 0.7502], ["O", 0.3766, 0.566, 0.9119], ["O", 0.2967, 0.9864, 0.763], ["Ba", 0.0174, 0.8491, 0.9291], ["O", 0.7511, 0.6855, 0.9207], ["O", 0.6695, 0.3413, 0.5925], ["O", 0.6709, 0.9797, 0.9213], ["O", 0.7266, 0.5099, 0.7111], ["N", 0.5677, 0.2076, 0.8716], ["Ba", 0.68, 0.2979, 0.8201], ["O", 0.1836, 0.8243, 0.9626], ["O", 0.7529, 0.5096, 0.8569], ["O", 0.4969, 0.9754, 0.5934], ["Ba", 0.668, 0.1558, 0.6391], ["Ti", 0.6982, 0.5463, 0.9441], ["Ba", 0.1711, 0.1334, 0.7434], ["O", 0.0721, 0.2068, 0.8526], ["Ba", 0.0001, 0.544, 0.6097], ["O", 0.2704, 0.1359, 0.9631], ["Ti", 0.5261, 0.872, 0.9453], ["Ba", 0.5965, 0.6167, 0.8804], ["Ti", 0.2714, 0.5193, 0.7264], ["Ba", 0.8999, 0.3748, 0.9364], ["Ba", 0.0175, 0.1739, 0.6785]]}, "structure_after_r2scan": {"lattice_angstrom": [[9.567, 5.524, 0.0], [-9.567, 5.524, 0.0], [0.0, 0.0, 50.513]], "sites_fractional": [["Ga", 0.9988, 0.4971, 0.546], ["Ga", 0.1587, 0.8311, 0.5588], ["Ga", 0.0009, 0.0072, 0.557], ["Ga", 0.1652, 0.3305, 0.5539], ["Ga", 0.3302, 0.6632, 0.5555], ["Ga", 0.3306, 0.165, 0.5571], ["Ga", 0.4983, 0.4986, 0.5542], ["Ga", 0.6657, 0.8306, 0.5557], ["Ga", 0.4958, 0.9944, 0.5575], ["Ga", 0.6632, 0.3268, 0.5553], ["Ga", 0.8322, 0.6655, 0.5546], ["Ga", 0.8288, 0.1654, 0.5556], ["N", 0.1659, 0.6674, 0.5424], ["N", 0.3296, 0.9968, 0.5448], ["N", 0.1679, 0.1663, 0.542], ["N", 0.3323, 0.499, 0.5423], ["N", 0.4977, 0.8305, 0.5429], ["N", 0.4987, 0.3309, 0.5428], ["N", 0.6648, 0.6642, 0.5424], ["N", 0.8301, 0.9996, 0.5432], ["N", 0.6608, 0.1611, 0.5431], ["N", 0.83, 0.4963, 0.5418], ["N", 0.9958, 0.8359, 0.5436], ["N", 0.9985, 0.3292, 0.5413], ["Ga", 0.1699, 0.6704, 0.5035], ["Ga", 0.3332, 0.9999, 0.5055], ["Ga", 0.1671, 0.1657, 0.5041], ["Ga", 0.3336, 0.5003, 0.5039], ["Ga", 0.5005, 0.8339, 0.5045], ["Ga", 0.4989, 0.3322, 0.5043], ["Ga", 0.6662, 0.6669, 0.504], ["Ga", 0.8332, 0.9995, 0.5046], ["Ga", 0.6652, 0.1651, 0.5044], ["Ga", 0.8301, 0.4996, 0.5029], ["Ga", 0.0002, 0.8348, 0.5049], ["Ga", 0.9999, 0.3301, 0.5027], ["N", 0.0, 0.5, 0.4914], ["N", 0.1667, 0.8333, 0.4914], ["N", 0.0, 0.0, 0.4914], ["N", 0.1667, 0.3333, 0.4914], ["N", 0.3333, 0.6667, 0.4914], ["N", 0.3333, 0.1667, 0.4914], ["N", 0.5, 0.5, 0.4914], ["N", 0.6667, 0.8333, 0.4914], ["N", 0.5, 0.0, 0.4914], ["N", 0.6667, 0.3333, 0.4914], ["N", 0.8333, 0.6667, 0.4914], ["N", 0.8333, 0.1667, 0.4914], ["Ga", 0.0, 0.5, 0.4526], ["Ga", 0.1667, 0.8333, 0.4526], ["Ga", 0.0, 0.0, 0.4526], ["Ga", 0.1667, 0.3333, 0.4526], ["Ga", 0.3333, 0.6667, 0.4526], ["Ga", 0.3333, 0.1667, 0.4526], ["Ga", 0.5, 0.5, 0.4526], ["Ga", 0.6667, 0.8333, 0.4526], ["Ga", 0.5, 0.0, 0.4526], ["Ga", 0.6667, 0.3333, 0.4526], ["Ga", 0.8333, 0.6667, 0.4526], ["Ga", 0.8333, 0.1667, 0.4526], ["N", 0.1667, 0.6667, 0.44], ["N", 0.3333, 1.0, 0.44], ["N", 0.1667, 0.1667, 0.44], ["N", 0.3333, 0.5, 0.44], ["N", 0.5, 0.8333, 0.44], ["N", 0.5, 0.3333, 0.44], ["N", 0.6667, 0.6667, 0.44], ["N", 0.8333, 1.0, 0.44], ["N", 0.6667, 0.1667, 0.44], ["N", 0.8333, 0.5, 0.44], ["N", 0.0, 0.8333, 0.44], ["N", 1.0, 0.3333, 0.44], ["Ga", 0.1667, 0.6667, 0.4012], ["Ga", 0.3333, 1.0, 0.4012], ["Ga", 0.1667, 0.1667, 0.4012], ["Ga", 0.3333, 0.5, 0.4012], ["Ga", 0.5, 0.8333, 0.4012], ["Ga", 0.5, 0.3333, 0.4012], ["Ga", 0.6667, 0.6667, 0.4012], ["Ga", 0.8333, 1.0, 0.4012], ["Ga", 0.6667, 0.1667, 0.4012], ["Ga", 0.8333, 0.5, 0.4012], ["Ga", 0.0, 0.8333, 0.4012], ["Ga", 1.0, 0.3333, 0.4012], ["N", 0.0, 0.5, 0.3885], ["N", 0.1667, 0.8333, 0.3885], ["N", 0.0, 0.0, 0.3885], ["N", 0.1667, 0.3333, 0.3885], ["N", 0.3333, 0.6667, 0.3885], ["N", 0.3333, 0.1667, 0.3885], ["N", 0.5, 0.5, 0.3885], ["N", 0.6667, 0.8333, 0.3885], ["N", 0.5, 0.0, 0.3885], ["N", 0.6667, 0.3333, 0.3885], ["N", 0.8333, 0.6667, 0.3885], ["N", 0.8333, 0.1667, 0.3885], ["Ga", 0.0, 0.5, 0.3498], ["Ga", 0.1667, 0.8333, 0.3498], ["Ga", 0.0, 0.0, 0.3498], ["Ga", 0.1667, 0.3333, 0.3498], ["Ga", 0.3333, 0.6667, 0.3498], ["Ga", 0.3333, 0.1667, 0.3498], ["Ga", 0.5, 0.5, 0.3498], ["Ga", 0.6667, 0.8333, 0.3498], ["Ga", 0.5, 0.0, 0.3498], ["Ga", 0.6667, 0.3333, 0.3498], ["Ga", 0.8333, 0.6667, 0.3498], ["Ga", 0.8333, 0.1667, 0.3498], ["N", 0.1667, 0.6667, 0.3371], ["N", 0.3333, 1.0, 0.3371], ["N", 0.1667, 0.1667, 0.3371], ["N", 0.3333, 0.5, 0.3371], ["N", 0.5, 0.8333, 0.3371], ["N", 0.5, 0.3333, 0.3371], ["N", 0.6667, 0.6667, 0.3371], ["N", 0.8333, 1.0, 0.3371], ["N", 0.6667, 0.1667, 0.3371], ["N", 0.8333, 0.5, 0.3371], ["N", 0.0, 0.8333, 0.3371], ["N", 1.0, 0.3333, 0.3371], ["H", 0.3333, 1.0, 0.3169], ["H", 0.1667, 0.1667, 0.3169], ["H", 0.3333, 0.5, 0.3169], ["H", 0.5, 0.8333, 0.3169], ["H", 0.6667, 0.6667, 0.3169], ["H", 0.6667, 0.1667, 0.3169], ["H", 0.8333, 0.5, 0.3169], ["H", 0.0, 0.8333, 0.3169], ["H", 1.0, 0.3333, 0.3169], ["Ga", 0.0115, 0.508, 0.0009], ["Ga", 0.171, 0.8348, 0.9991], ["Ga", 0.9983, 0.0013, 0.0009], ["Ga", 0.1661, 0.3363, 0.9991], ["Ga", 0.3384, 0.6688, 0.0], ["Ga", 0.3226, 0.1628, 0.9988], ["Ga", 0.5017, 0.4997, 0.9997], ["Ga", 0.6693, 0.8345, 0.0002], ["Ga", 0.5032, 0.0021, 0.0019], ["Ga", 0.6678, 0.3361, 0.9991], ["Ga", 0.8375, 0.6644, 0.0003], ["Ga", 0.8336, 0.1676, 0.0017], ["N", 0.176, 0.674, 0.0138], ["N", 0.3342, 0.0026, 0.0122], ["N", 0.163, 0.1691, 0.0133], ["N", 0.3362, 0.5011, 0.0122], ["N", 0.503, 0.8341, 0.0134], ["N", 0.4957, 0.3304, 0.0116], ["N", 0.6692, 0.6659, 0.012], ["N", 0.8325, 0.0001, 0.0138], ["N", 0.6681, 0.1709, 0.0131], ["N", 0.8385, 0.4995, 0.0129], ["N", 0.003, 0.8345, 0.0119], ["N", 0.0018, 0.3359, 0.0129], ["Ga", 0.1683, 0.6681, 0.0517], ["Ga", 0.3329, 0.0004, 0.051], ["Ga", 0.1665, 0.1675, 0.0514], ["Ga", 0.3335, 0.5, 0.051], ["Ga", 0.5002, 0.833, 0.0516], ["Ga", 0.499, 0.3324, 0.0506], ["Ga", 0.6669, 0.6665, 0.0511], ["Ga", 0.8331, 0.9999, 0.0518], ["Ga", 0.6671, 0.1679, 0.0515], ["Ga", 0.834, 0.4994, 0.0512], ["Ga", 0.0007, 0.8334, 0.051], ["Ga", 0.0007, 0.3338, 0.0514], ["N", 0.0, 0.5, 0.0641], ["N", 0.1667, 0.8333, 0.0641], ["N", 0.0, 0.0, 0.0641], ["N", 0.1667, 0.3333, 0.0641], ["N", 0.3333, 0.6667, 0.0641], ["N", 0.3333, 0.1667, 0.0641], ["N", 0.5, 0.5, 0.0641], ["N", 0.6667, 0.8333, 0.0641], ["N", 0.5, 0.0, 0.0641], ["N", 0.6667, 0.3333, 0.0641], ["N", 0.8333, 0.6667, 0.0641], ["N", 0.8333, 0.1667, 0.0641], ["Ga", 0.0, 0.5, 0.1028], ["Ga", 0.1667, 0.8333, 0.1028], ["Ga", 0.0, 0.0, 0.1028], ["Ga", 0.1667, 0.3333, 0.1028], ["Ga", 0.3333, 0.6667, 0.1028], ["Ga", 0.3333, 0.1667, 0.1028], ["Ga", 0.5, 0.5, 0.1028], ["Ga", 0.6667, 0.8333, 0.1028], ["Ga", 0.5, 0.0, 0.1028], ["Ga", 0.6667, 0.3333, 0.1028], ["Ga", 0.8333, 0.6667, 0.1028], ["Ga", 0.8333, 0.1667, 0.1028], ["N", 0.1667, 0.6667, 0.1155], ["N", 0.3333, 1.0, 0.1155], ["N", 0.1667, 0.1667, 0.1155], ["N", 0.3333, 0.5, 0.1155], ["N", 0.5, 0.8333, 0.1155], ["N", 0.5, 0.3333, 0.1155], ["N", 0.6667, 0.6667, 0.1155], ["N", 0.8333, 1.0, 0.1155], ["N", 0.6667, 0.1667, 0.1155], ["N", 0.8333, 0.5, 0.1155], ["N", 0.0, 0.8333, 0.1155], ["N", 1.0, 0.3333, 0.1155], ["Ga", 0.1667, 0.6667, 0.1542], ["Ga", 0.3333, 1.0, 0.1542], ["Ga", 0.1667, 0.1667, 0.1542], ["Ga", 0.3333, 0.5, 0.1542], ["Ga", 0.5, 0.8333, 0.1542], ["Ga", 0.5, 0.3333, 0.1542], ["Ga", 0.6667, 0.6667, 0.1542], ["Ga", 0.8333, 1.0, 0.1542], ["Ga", 0.6667, 0.1667, 0.1542], ["Ga", 0.8333, 0.5, 0.1542], ["Ga", 0.0, 0.8333, 0.1542], ["Ga", 1.0, 0.3333, 0.1542], ["N", 0.0, 0.5, 0.1669], ["N", 0.1667, 0.8333, 0.1669], ["N", 0.0, 0.0, 0.1669], ["N", 0.1667, 0.3333, 0.1669], ["N", 0.3333, 0.6667, 0.1669], ["N", 0.3333, 0.1667, 0.1669], ["N", 0.5, 0.5, 0.1669], ["N", 0.6667, 0.8333, 0.1669], ["N", 0.5, 0.0, 0.1669], ["N", 0.6667, 0.3333, 0.1669], ["N", 0.8333, 0.6667, 0.1669], ["N", 0.8333, 0.1667, 0.1669], ["Ga", 0.0, 0.5, 0.2057], ["Ga", 0.1667, 0.8333, 0.2057], ["Ga", 0.0, 0.0, 0.2057], ["Ga", 0.1667, 0.3333, 0.2057], ["Ga", 0.3333, 0.6667, 0.2057], ["Ga", 0.3333, 0.1667, 0.2057], ["Ga", 0.5, 0.5, 0.2057], ["Ga", 0.6667, 0.8333, 0.2057], ["Ga", 0.5, 0.0, 0.2057], ["Ga", 0.6667, 0.3333, 0.2057], ["Ga", 0.8333, 0.6667, 0.2057], ["Ga", 0.8333, 0.1667, 0.2057], ["N", 0.1667, 0.6667, 0.2183], ["N", 0.3333, 1.0, 0.2183], ["N", 0.1667, 0.1667, 0.2183], ["N", 0.3333, 0.5, 0.2183], ["N", 0.5, 0.8333, 0.2183], ["N", 0.5, 0.3333, 0.2183], ["N", 0.6667, 0.6667, 0.2183], ["N", 0.8333, 1.0, 0.2183], ["N", 0.6667, 0.1667, 0.2183], ["N", 0.8333, 0.5, 0.2183], ["N", 0.0, 0.8333, 0.2183], ["N", 1.0, 0.3333, 0.2183], ["H", 0.3333, 1.0, 0.2385], ["H", 0.1667, 0.1667, 0.2385], ["H", 0.3333, 0.5, 0.2385], ["H", 0.5, 0.8333, 0.2385], ["H", 0.6667, 0.6667, 0.2385], ["H", 0.6667, 0.1667, 0.2385], ["H", 0.8333, 0.5, 0.2385], ["H", 0.0, 0.8333, 0.2385], ["H", 1.0, 0.3333, 0.2385], ["Ba", 0.268, 0.8948, 0.6343], ["O", 0.1743, 0.5881, 0.7522], ["O", 0.5135, 0.9971, 0.9656], ["O", 0.6295, 0.768, 0.7351], ["N", 0.7038, 0.0322, 0.8224], ["N", 0.977, 0.1173, 0.9206], ["O", 0.8612, 0.041, 0.7262], ["Ba", 0.2363, 0.3135, 0.8049], ["Ti", 0.9666, 0.1828, 0.6116], ["Ba", 0.5286, 0.5005, 0.7442], ["Ba", 0.1358, 0.4051, 0.8783], ["N", 0.4251, 0.2469, 0.789], ["Ti", 0.6536, 0.4768, 0.6057], ["O", 0.8588, 0.3479, 0.8833], ["O", 0.4754, 0.805, 0.6404], ["N", 0.2156, 0.6454, 0.8441], ["O", 0.1198, 0.7954, 0.593], ["Ti", 0.3182, 0.0604, 0.7943], ["O", 0.8727, 0.912, 0.7737], ["Ba", 0.4616, 0.1559, 0.9337], ["Ti", 0.3831, 0.6545, 0.8369], ["O", 0.4317, 0.0012, 0.8119], ["O", 0.6834, 0.4841, 0.6393], ["O", 0.3277, 0.1853, 0.5935], ["Ba", 0.6685, 0.857, 0.6851], ["O", 0.0552, 0.3832, 0.7064], ["O", 0.3694, 0.8353, 0.9247], ["Ba", 0.3887, 0.8297, 0.7353], ["O", 0.1674, 0.3384, 0.5904], ["N", 0.1744, 0.3455, 0.9613], ["Ti", 0.3418, 0.4653, 0.9417], ["O", 0.3629, 0.6754, 0.9629], ["O", 0.8033, 0.6257, 0.5904], ["O", 0.8333, 0.1632, 0.9653], ["O", 0.3489, 0.5543, 0.7118], ["O", 0.879, 0.8433, 0.6725], ["O", 0.6579, 0.4072, 0.9148], ["Ti", 0.831, 0.0277, 0.9447], ["Ti", 0.7517, 0.927, 0.7518], ["Ba", 0.9006, 0.9568, 0.8218], ["O", 0.6636, 0.3525, 0.9632], ["O", 0.071, 0.5399, 0.9663], ["Ti", 0.3154, 0.3334, 0.6063], ["O", 0.4384, 0.74, 0.8028], ["Ba", 0.179, 0.712, 0.794], ["O", 0.8542, 0.0487, 0.6336], ["O", 0.7462, 0.1173, 0.6805], ["O", 0.6495, 0.8091, 0.5921], ["O", 0.0849, 0.6307, 0.9165], ["Ba", 0.7778, 0.0828, 0.8743], ["Ba", 0.4892, 0.367, 0.6773], ["O", 0.312, 0.3511, 0.6402], ["Ti", 0.1392, 0.1819, 0.9446], ["Ba", 0.9966, 0.6412, 0.8688], ["O", 0.2553, 0.1418, 0.7006], ["Ba", 0.2188, 0.536, 0.6655], ["O", 0.6296, 0.9876, 0.7657], ["Ti", 0.5608, 0.9418, 0.8014], ["O", 0.2959, 0.2979, 0.9218], ["O", 0.3284, 0.6647, 0.592], ["Ba", 0.2261, 0.1293, 0.8665], ["O", 0.0266, 0.3263, 0.6354], ["O", 0.8362, 0.6398, 0.9641], ["Ba", 0.375, 0.8918, 0.8752], ["O", 0.4817, 0.0781, 0.7176], ["Ti", 0.6904, 0.3509, 0.8816], ["O", 0.6719, 0.8512, 0.9639], ["Ti", 0.493, 0.806, 0.6058], ["O", 0.171, 0.0463, 0.8146], ["O", 0.4908, 0.4798, 0.592], ["O", 0.4367, 0.1162, 0.6617], ["Ti", 0.2007, 0.6895, 0.9445], ["O", 0.2395, 0.8564, 0.6925], ["Ba", 0.9365, 0.6689, 0.6901], ["O", 0.8488, 0.2133, 0.5905], ["O", 0.1211, 0.8923, 0.8819], ["O", 0.006, 0.0514, 0.5917], ["O", 0.9802, 0.0099, 0.9647], ["O", 0.07, 0.6427, 0.6489], ["Ba", 0.8833, 0.8383, 0.6231], ["O", 0.3565, 0.4779, 0.8444], ["Ba", 0.7466, 0.2367, 0.7205], ["Ti", 0.3486, 0.045, 0.6939], ["O", 0.5108, 0.505, 0.9611], ["O", 0.5129, 0.7657, 0.8612], ["O", 0.213, 0.3372, 0.7532], ["O", 0.3428, 0.5562, 0.9135], ["O", 0.2413, 0.9345, 0.7663], ["Ba", 0.9972, 0.8347, 0.9288], ["O", 0.7274, 0.6683, 0.9201], ["O", 0.6669, 0.3331, 0.5919], ["O", 0.6663, 0.9761, 0.9222], ["O", 0.6822, 0.4678, 0.7118], ["N", 0.5454, 0.1814, 0.8735], ["Ba", 0.6298, 0.2646, 0.8203], ["O", 0.176, 0.8196, 0.9624], ["O", 0.7187, 0.4813, 0.8557], ["O", 0.4969, 0.9682, 0.5939], ["Ba", 0.6704, 0.1538, 0.6378], ["Ti", 0.681, 0.5332, 0.944], ["Ba", 0.118, 0.0688, 0.7443], ["O", 0.0369, 0.1779, 0.8507], ["Ba", 0.0058, 0.53, 0.6088], ["O", 0.2653, 0.1313, 0.9637], ["Ti", 0.5197, 0.8666, 0.9455], ["Ba", 0.5558, 0.5765, 0.8813], ["Ti", 0.1897, 0.4589, 0.7319], ["Ba", 0.8869, 0.3727, 0.9364], ["Ba", 0.9971, 0.1505, 0.6796]]}, "definitions": "The barrier for holes is the channel's valence edge less the insulator's, and that for electrons is the insulator's conduction edge less the channel's. By our own rule, the glass's valence edge passes over one filled level for every 20 anions, which in oxides usually puts it 0.2 to 0.7 eV under the highest, and with nitrogen can put it further. Its conduction edge passes over up to as many empty levels that are spread over fewer than ten atoms.", "run_times": ["r²SCAN and HSE06 on the channel's crystal (4 atoms): 11 s on 16 vCPUs (Intel Xeon).", "melt, quench and vibrations of the glass with PET-MAD, 6 runs (98 atoms): 744 to 1,005 s each on 4 vCPUs (Intel Xeon).", "r²SCAN relaxation of the glass in the DFT code, 6 runs (98 atoms): 299 to 1,301 s each on 16 vCPUs (AMD EPYC, Intel Xeon).", "levels of the glass in the DFT code, once with HSE06 and twice with dielectric-dependent PBE0, 6 runs (98 atoms): 352 to 414 s each on 16 vCPUs (AMD EPYC).", "melt and quench of the insulator on the channel with PET-MAD, 10 runs (277 atoms): 538 to 1,816 s each on 16 vCPUs (AMD EPYC, Intel Xeon).", "r²SCAN relaxation of the stack in the DFT code, 10 runs (367 atoms): 672 to 2,663 s each on 16 vCPUs (AMD EPYC, Intel Xeon)."]}